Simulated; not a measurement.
{"material": "amorphous Zn₆₅In₁₄Ge₁₃Si₈ oxide", "family": "amorphous oxide semiconductors", "design": {"base": "Zn", "second": "Ge", "second_percent": 13, "third": "Si", "third_percent": 8, "fourth": "In", "fourth_percent": 14}, "nominal_atomic_percent": {"Ge": 5.7, "In": 6.14, "O": 56.14, "Si": 3.51, "Zn": 28.51}, "method": "One cell of this glass, which learned potentials quenched from the melt and DFT then relaxed. One cell's values scatter about the glass's. Springs kept the hot anions from pairing. So fast a quench leaves more disorder than a real glass has, and the composition may really crystallise or unmix. VASP then calculated the cells in r²SCAN+rVV10 at one k-point, without spin. A cell counts as relaxed if no force is over 0.15 eV/Å. A learned potential proposes how the ions follow a strain or a field, and directions in which it slides are pinned. That can leave one cell's modulus a fifth too high. The moduli are Voigt's averages, an upper bound. Neighbours are counted within 1.32 times the cation's usual distance to its three nearest anions, and their means are over the cations. The mean bond length averages each kind of bond's median. The formation energy is from the elements' crystals and molecules, whose runs had their own cutoff and k-meshes, with no correction. The electrons' responses are plain r²SCAN's. ε∞ is from our DFT code, by perturbation theory on a 3×3×3 mesh, with the cells as VASP had relaxed them. The ions' part of κ is VASP's, with Born charges from a finite field at one k-point. The spectrum is VASP's, of independent electrons on a 3×3×3 mesh, with the empty bands raised by HSE06's shift. Tauc's line is fitted where α is 30,000 to 200,000 per cm, and no gap is given where it ends well below the cells' lowest transitions. The index is at 633 nm, from our DFT code's ε∞, with that spectrum's dispersion.", "check_against_measurements": {"summary": "Against measurements on dense films and bulk glasses of oxides and oxynitrides, this method's mean error, and its root-mean-square error in a change, were: density 1% low and 5% (45 cases); Young's modulus 18% low and 21% (29 cases); index 1% high and 3% (34 cases); dielectric constant κ 3% low and 37% (76 cases); Tauc gap 13% low and 23% (31 cases, and 1 with no value). Over amorphous materials of all sorts, they were 1% high and 2% for 50 bond lengths, and 1% high and 13% for 53 coordination numbers. No formation energy or thermal conductivity was compared. Those cases had ε∞ from VASP's finite field at one k-point, so the index and κ with our DFT code's ε∞ haven't been compared with measurements.", "properties": {"density": {"bar": "met", "least_change_taken_as_resolved": "12%"}, "Young's modulus": {"bar": "missed, with an error in a change of 21% (23% among films), against a bar of 11% and 64% for predicting no change", "least_change_taken_as_resolved": "26%"}, "refractive index": {"bar": "missed, with an error in a change of 4.1% among films, against a bar of 3.5% and 19% for predicting no change", "least_change_taken_as_resolved": "7%"}, "dielectric constant κ": {"bar": "missed, with an error in a change of 37% (45% among films), against a bar of 15% and 90% for predicting no change", "least_change_taken_as_resolved": "57%"}, "mean bond length": {"bar": "missed, with an error in a change of 2.7% among films, against a bar of 2% and 22% for predicting no change", "least_change_taken_as_resolved": "4%"}, "mean coordination number": {"bar": "missed, with an error in a change of 13% (15% among films), against a bar of 10% and 69% for predicting no change", "least_change_taken_as_resolved": "17%"}}}, "atoms_in_the_cell": {"Ge": 6, "In": 6, "O": 55, "Si": 3, "Zn": 28}, "density_g_per_cm3": 5.365, "youngs_modulus_gpa": 96.352, "mean_coordination": 4.419, "mean_bond_length_angstrom": 1.964, "formation_energy_ev_per_atom": -1.762, "static_dielectric_constant": 11.337, "refractive_index": 2.009, "bulk_modulus_gpa": 92.478, "shear_modulus_gpa": 36.322, "electronic_dielectric_constant": 3.849, "hse06_gap_between_levels_at_gamma_ev": 2.483, "failures": [], "structure_from_the_learned_potential": {"cubic_cell_side_angstrom": 10.684, "positions_angstrom": {"Ge": [[5.996, 1.139, 4.001], [8.55, 1.314, 9.993], [2.704, 5.605, 7.073], [0.835, 6.778, 5.102], [8.738, 2.728, 7.033], [10.563, 9.562, 5.635]], "In": [[3.288, 2.517, 8.264], [0.713, 5.699, 1.928], [2.541, 0.53, 5.262], [2.566, 5.582, 10.245], [0.255, 8.579, 0.004], [8.157, 7.147, 5.65]], "O": [[10.03, 9.248, 1.791], [6.801, 7.434, 10.374], [4.176, 6.913, 10.157], [6.995, 3.292, 6.92], [1.457, 1.652, 8.748], [2.603, 9.978, 8.383], [9.222, 5.593, 1.4], [3.623, 4.147, 7.05], [5.276, 2.717, 4.226], [5.062, 1.452, 8.78], [6.207, 5.022, 1.992], [10.027, 6.15, 5.68], [5.616, 4.528, 9.557], [7.398, 9.286, 2.249], [10.604, 1.475, 3.021], [7.447, 2.453, 0.097], [7.351, 1.634, 2.991], [0.567, 4.657, 10.654], [8.618, 4.898, 9.36], [3.82, 6.946, 7.147], [4.857, 9.76, 0.276], [1.063, 8.199, 6.143], [0.093, 10.12, 9.276], [8.777, 7.457, 3.523], [0.295, 4.104, 3.369], [6.301, 8.03, 4.964], [9.22, 9.914, 4.214], [4.253, 7.725, 2.641], [4.874, 2.143, 1.233], [6.482, 0.499, 5.581], [1.17, 7.201, 3.449], [1.989, 5.517, 5.477], [7.918, 5.099, 4.605], [9.161, 8.952, 6.599], [2.125, 2.399, 4.318], [2.934, 5.145, 1.789], [1.797, 2.437, 1.699], [1.55, 5.822, 8.349], [9.116, 2.366, 5.368], [1.655, 7.283, 0.64], [9.687, 7.612, 9.4], [5.304, 9.141, 7.844], [8.6, 1.426, 8.196], [2.983, 3.501, 10.052], [6.774, 6.48, 7.216], [9.98, 3.925, 7.182], [0.681, 0.139, 6.728], [9.961, 2.056, 0.033], [8.107, 10.289, 10.003], [4.96, 10.63, 3.285], [1.097, 10.006, 4.318], [4.745, 5.175, 4.721], [2.474, 9.89, 1.827], [3.813, 1.647, 6.392], [3.601, 9.384, 5.282]], "Si": [[1.197, 0.117, 8.323], [8.85, 8.941, 2.901], [1.024, 2.654, 3.109]], "Zn": [[3.632, 3.468, 5.13], [6.768, 9.279, 0.36], [9.744, 4.283, 5.026], [6.524, 3.056, 1.918], [5.702, 5.848, 0.266], [4.077, 0.368, 1.555], [9.03, 9.247, 8.52], [0.765, 10.546, 2.401], [5.593, 7.448, 8.714], [10.388, 5.209, 8.624], [8.489, 6.541, 10.44], [3.564, 8.255, 0.818], [5.805, 1.632, 6.998], [8.957, 1.172, 3.919], [4.417, 5.785, 2.916], [5.288, 6.598, 5.869], [3.009, 8.687, 7.008], [5.768, 8.76, 3.218], [2.704, 8.666, 3.512], [6.985, 4.852, 8.283], [9.247, 3.921, 0.275], [4.53, 10.285, 9.144], [5.548, 9.505, 5.998], [1.117, 2.711, 10.496], [7.915, 5.762, 2.79], [5.613, 2.726, 10.12], [6.414, 4.082, 5.045], [3.466, 3.372, 1.362]]}}, "structure_relaxed_by_dft": {"cubic_cell_side_angstrom": 10.665, "positions_angstrom": {"Ge": [[5.976, 1.147, 3.988], [8.548, 1.285, 9.981], [2.703, 5.586, 7.069], [0.838, 6.759, 5.092], [8.747, 2.735, 7.038], [10.553, 9.545, 5.622]], "In": [[3.29, 2.495, 8.252], [0.704, 5.692, 1.917], [2.561, 0.518, 5.231], [2.57, 5.574, 10.227], [0.261, 8.567, 10.654], [8.142, 7.132, 5.636]], "O": [[10.001, 9.233, 1.766], [6.798, 7.425, 10.361], [4.167, 6.914, 10.132], [6.994, 3.286, 6.911], [1.448, 1.652, 8.736], [2.582, 9.951, 8.399], [9.204, 5.562, 1.406], [3.622, 4.126, 7.045], [5.26, 2.726, 4.209], [5.072, 1.451, 8.77], [6.182, 5.019, 1.992], [10.008, 6.135, 5.672], [5.587, 4.542, 9.533], [7.373, 9.291, 2.258], [10.576, 1.48, 3.015], [7.447, 2.448, 0.097], [7.34, 1.626, 2.976], [0.567, 4.652, 10.632], [8.59, 4.876, 9.354], [3.825, 6.925, 7.147], [4.846, 9.752, 0.282], [1.068, 8.181, 6.137], [0.066, 10.106, 9.259], [8.766, 7.442, 3.507], [0.298, 4.106, 3.358], [6.3, 8.016, 4.949], [9.213, 9.892, 4.206], [4.239, 7.719, 2.63], [4.879, 2.143, 1.233], [6.498, 0.499, 5.558], [1.175, 7.185, 3.437], [1.991, 5.493, 5.468], [7.897, 5.093, 4.6], [9.143, 8.925, 6.581], [2.121, 2.395, 4.316], [2.921, 5.139, 1.79], [1.804, 2.428, 1.697], [1.55, 5.831, 8.341], [9.133, 2.362, 5.373], [1.65, 7.269, 0.636], [9.699, 7.55, 9.367], [5.278, 9.127, 7.825], [8.589, 1.414, 8.184], [2.989, 3.494, 10.035], [6.767, 6.48, 7.205], [9.988, 3.934, 7.197], [0.68, 0.145, 6.712], [9.958, 2.019, 0.055], [8.081, 10.245, 9.975], [4.912, 10.626, 3.291], [1.106, 9.985, 4.295], [4.721, 5.175, 4.718], [2.453, 9.88, 1.785], [3.82, 1.621, 6.385], [3.603, 9.348, 5.279]], "Si": [[1.18, 0.12, 8.31], [8.833, 8.929, 2.889], [1.023, 2.651, 3.105]], "Zn": [[3.615, 3.472, 5.113], [6.746, 9.266, 0.371], [9.727, 4.272, 5.001], [6.529, 3.061, 1.913], [5.685, 5.851, 0.275], [4.055, 0.387, 1.543], [8.999, 9.188, 8.5], [0.75, 10.535, 2.38], [5.585, 7.428, 8.696], [10.36, 5.254, 8.627], [8.474, 6.519, 10.441], [3.541, 8.257, 0.807], [5.821, 1.623, 6.99], [8.935, 1.171, 3.926], [4.394, 5.784, 2.916], [5.271, 6.602, 5.854], [3.036, 8.674, 7.023], [5.742, 8.758, 3.22], [2.686, 8.648, 3.503], [6.972, 4.845, 8.265], [9.222, 3.887, 0.275], [4.521, 10.275, 9.134], [5.553, 9.496, 5.984], [1.117, 2.706, 10.473], [7.882, 5.764, 2.784], [5.61, 2.741, 10.102], [6.39, 4.086, 5.044], [3.471, 3.37, 1.365]]}}, "run_times": ["r²SCAN response to a field in our DFT code, 4 runs (98 atoms): 25 to 29 s each on one H100."]}